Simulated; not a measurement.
{"formula": "Rb2Ag2TiSe4", "space_group": "C222", "property": "electric field gradients and quadrupole couplings", "method": {"name": "r²SCAN+rVV10", "program": "dft", "known_error": "In our tests on 74 crystals, 83 quadrupole couplings of various elements lay typically 10% from the measured ones, and within 25% four times in five, though small ones can be far off."}, "notes": ["The gradients are for atoms at rest. Vzz is the tensor's principal value of largest size. A coupling is the size of eQVzz/h, for the isotope's tabulated quadrupole moment Q (Stone, IAEA, INDC(NDS)-0833, 2021). A site's number counts its element's sites in the structure's order.", "The remaining notes are on the crystal's structure and ground state.", "r²SCAN+rVV10 puts Cu's and Ag's filled d levels too high, so such a compound's gap is typically 0.6 to 1.1 eV too narrow, and can close."], "caution": "Some of these results are doubtful; see the notes after them.", "values": {"sites": {"Rb": {"Vzz_1e21_V_per_m2": -2.28, "asymmetry": 0.81, "isotope": "87Rb", "quadrupole_coupling_size_MHz": 7.36, "highest_NQR_line_MHz": 4.06}, "Ag1": {"Vzz_1e21_V_per_m2": -3.88, "asymmetry": 0.28}, "Ag2": {"Vzz_1e21_V_per_m2": -4.0, "asymmetry": 0.36}, "Ti": {"Vzz_1e21_V_per_m2": -1.28, "asymmetry": 0.09, "Vzz_axis": "along b", "isotope": "49Ti", "quadrupole_coupling_size_MHz": 7.64, "highest_NQR_line_MHz": 1.64}, "Se": {"Vzz_1e21_V_per_m2": 9.38, "asymmetry": 0.72}}}, "structure": {"cell": {"a": 6.137, "b": 13.607, "c": 6.1}, "sites": [["Rb", "4k", 0.25, 0.25, 0.268], ["Ag", "2a", 0, 0, 0], ["Ag", "2c", 0.5, 0, 0.5], ["Ti", "2b", 0, 0.5, 0], ["Se", "8l", 0.2229, 0.3913, 0.7781]], "relaxed_in": "r²SCAN+rVV10", "starting_structure": "a calculated one, made by putting other elements into a structure from the Materials Project or the Crystallography Open Database and relaxing it with the learned potential PET-OMat"}, "ground_state": {"method": "r²SCAN+rVV10", "program": "dft", "energy_above_hull_meV_per_atom": 0, "magnetic_order": "none"}, "notes_on_the_results": {"notes": ["Where the asymmetry is near 1, Vzz's sign and axis say little."]}, "run_times": {"this_property": ["r²SCAN+rVV10 single point with electric field gradients (9 atoms, 144 k-points): 74 s on 4 vCPUs (Intel Xeon)."]}}